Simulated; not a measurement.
{"formula": "La6P5", "space_group": "C2/m", "property": "surface energy and work function", "of": {"face": "(0 1 0)", "termination": "half a plane of La2P, with La2P2 at 2.16 Å beneath it as cut"}, "method": {"name": "r²SCAN+rVV10 on a slab", "program": "dft", "known_error": "In our r²SCAN tests on four faces of Fe and Ni, work functions were 0.25 to 1.0 eV too low, and Fe's mean surface energy matched measurement; other magnets' are untested."}, "notes": ["The slab was started in the crystal's magnetic order, and no other was tried at the face.", "The surface stress is rough: in our test on one face of a metal, it went from 0.8 to 1.9 N/m with the mesh and the thickness.", "The cut leaves half of one plane on each side, and a face that ends in a whole plane can have very different values.", "The cut breaks 11.7 La–P (3.00 to 3.02 Å) bonds per nm², for the two new faces together.", "The slab is bare and stoichiometric. A learned potential (PET-OMat) chose its cut and starting positions, from which r²SCAN+rVV10 relaxed it. A reconstruction may have been missed, and no other thickness was tried.", "The remaining notes are on the crystal's structure and ground state.", "r²SCAN+rVV10 can give a metal moments that are too large, or that the real one lacks, and can choose the wrong order."], "caution": "The crystal's structure or ground state is in some doubt; see the notes after the results.", "values": {"surface_energy_J_per_m2": 1.07, "work_function_eV": 2.37, "tensile_surface_stress_averaged_over_directions_N_per_m": 0.3, "outer_atoms_move_out_from_slab_middle_A": {"P": -0.12, "La": -0.22}}, "structure": {"cell": {"a": 7.364, "b": 12.74, "c": 7.364, "beta": 109.51}, "sites": [["La", "4i", 0.2402, 0, 0.7585], ["La", "8j", 0.2421, 0.1727, 0.2449], ["P", "2a", 0, 0, 0], ["P", "4g", 0, 0.334, 0], ["P", "4h", 0, 0.1666, 0.5]], "relaxed_in": "r²SCAN+rVV10", "starting_structure": "a calculated one from the Alexandria database", "slab": {"atoms": 44, "thickness_A": 12.7, "surface_cell": {"a": 8.5, "b": 12.03, "gamma": 90.0}}}, "ground_state": {"method": "r²SCAN+rVV10", "program": "dft", "energy_above_hull_meV_per_atom": 0, "magnetic_order": "ferromagnetic", "kind_of_order_is_decided_in_this_method": false}, "notes_on_the_results": {"notes": ["The remaining notes are on the crystal's structure and ground state.", "The magnetic order is undecided, since a rougher run with opposed spins, which are slight within the atomic spheres, ended near or below parallel spins and wasn't followed up."]}, "run_times": {"this_property": ["The learned potential PET-OMat, first guess at the structure, which DFT may not use (11 atoms): 9 s on 4 vCPUs (AMD EPYC).", "The learned potential PET-OMat, screening and relaxations of candidate slabs, 3 runs (at most 96 atoms): from 43 s (1 face) to 3.2 min (17 faces) on 16 vCPUs (AMD EPYC), summing to 4.7 min.", "r²SCAN+rVV10 relaxation in a fixed cell, 3 runs (44 atoms, spin-polarised, cell with vacuum): from 3.6 min (15 k-points, 4 steps) to 7.5 min (15 k-points, 5 steps) on 16 vCPUs (Intel Xeon), summing to 16 min.", "r²SCAN+rVV10 single point, 6 runs (spin-polarised): from 1.9 min (11 atoms, 770 k-points) to 6.9 min (44 atoms, 30 k-points, cell with vacuum) on 16 vCPUs (Intel Xeon), summing to 28 min.", "Together these used 13 vCPU-hours.", "These runs were for 3 cuts of its faces together."]}}